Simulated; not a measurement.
{"formula": "K5NaI6", "space_group": "C2/m", "property": "refractive index and optical absorption", "method": {"name": "r²SCAN with spin–orbit coupling, by independent particles, with the shift that would give HSE06's gap without the coupling, and without excitons, local fields or phonons", "program": "dft", "known_error": "In our tests it missed 15 measured gaps of compounds of Tl, Pb or Bi by 0.4 eV on average, mostly too low, and eight refractive indices were 4% too high."}, "notes": ["Each transition is smeared by 0.1 eV, which limits how well an onset is placed.", "The onsets rest on HSE06's gap, which is too narrow in such halides, and leave out excitons, which lower a real edge and so take back part of that error. In our tests on five, that gap lay from 1.5 eV under the measured edge of absorption to 0.3 above it.", "The remaining notes are on the crystal's structure and ground state.", "The gap of a halide in r²SCAN+rVV10 is typically 25 to 35% too narrow, by our tests.", "With spin–orbit coupling a gap in r²SCAN+rVV10 is usually too narrow, so it needn't be nearer the real one than the gap without."], "values": {"refractive_index_at_long_wavelengths": 1.74, "electronic_permittivity": 3.04, "refractive_index_at_589_nm": 1.78, "birefringence_at_long_wavelengths": 0.0, "birefringence_at_589_nm": 0.0, "abbe_number": 26, "onset_of_direct_absorption_at_1_per_μm_eV": 4.66, "onset_above_band_gap_eV": 0.05, "onset_of_direct_absorption_at_10_per_μm_eV": 5.73, "direct_absorption_at_589_nm_per_μm": 0, "efficiency_of_an_ideal_solar_cell_0.5_μm_thick_by_direct_absorption_percent": 0.0}, "structure": {"cell": {"a": 8.468, "b": 14.659, "c": 8.459, "beta": 109.53}, "sites": [["K", "2a", 0, 0, 0], ["K", "4g", 0, 0.329, 0], ["K", "4h", 0, 0.1655, 0.5], ["Na", "2d", 0, 0.5, 0.5], ["I", "4i", 0.2627, 0, 0.7432], ["I", "8j", 0.2396, 0.3402, 0.7406]], "relaxed_in": "r²SCAN+rVV10", "starting_structure": "a calculated one from the Alexandria database"}, "ground_state": {"method": "r²SCAN+rVV10", "program": "dft", "energy_above_hull_meV_per_atom": 8, "magnetic_order": "none"}, "notes_on_the_results": {"notes": ["Every transition is moved up by 0.34 eV, which without the coupling would make the least direct gap 4.92 eV, as in HSE06. The coupling narrows r²SCAN's least direct gap by 0.31 eV, to 4.27 eV, which the shift makes 4.61 eV. It narrows r²SCAN's band gap by 0.31 eV, and the same change turns the 4.92 eV in HSE06 into 4.61 eV.", "The polarisations' onsets lie close together: their spread, from where one reaches 1 per μm to where all do, is 0.01 eV.", "Up to 12 eV, the mean ε₂, smoothed by 0.1 eV, has peaks of 5.4 at 6.9 eV and 5.2 at 8.5 eV.", "Without the coupling, by the same functional and shift, absorption would reach 1 per μm at 4.95 eV, which is 0.03 eV above its band gap of 4.92 eV; the index at 589 nm would be 1.78; the Abbe number would be 26.7; a film's efficiency would be 0.0%."]}, "run_times": {"this_property": ["r²SCAN single point (12 atoms, 3×3×3 k-mesh): 14 s on 4 vCPUs (Intel Xeon).", "r²SCAN single point (12 atoms, 100 k-points): 16 s on 16 vCPUs (Intel Xeon).", "r²SCAN single point with band energies (12 atoms, 3×3×3 k-mesh, bands at 75 k-points): 22 s on 16 vCPUs (Intel Xeon).", "r²SCAN single point with band energies (12 atoms, 3×3×3 k-mesh, bands at 5 k-points): 20 s on 4 vCPUs (Intel Xeon).", "HSE06 single point with band energies (12 atoms, 18 k-points, bands at 4 k-points): 22 s on 16 vCPUs (Intel Xeon).", "r²SCAN+SOC single point with band energies (12 atoms, 3×3×3 k-mesh, with a search for the band edges over many further k-points): 23 s on 16 vCPUs (Intel Xeon).", "r²SCAN+SOC single point with independent-particle optics (12 atoms, 4×4×4 k-mesh, 8×8×8 k-mesh for the optics, 322 bands): 9.2 min on 16 vCPUs (Intel Xeon).", "r²SCAN single point with independent-particle optics (12 atoms, 4×4×4 k-mesh, 8×8×8 k-mesh for the optics, 161 bands): 55 s on 16 vCPUs (Intel Xeon).", "r²SCAN single point with independent-particle optics (12 atoms, 36 k-points, 161 bands, k·p interpolation between the k-points): 2.3 min on 4 vCPUs (Intel Xeon).", "Together these used 3.3 vCPU-hours."]}}